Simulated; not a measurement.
{"formula": "BaMg2V2O8", "space_group": "I4_1/acd", "property": "infrared spectrum", "method": {"name": "r²SCAN, from the harmonic vibrations at Γ and the Born charges", "program": "dft", "known_error": "In our tests of r²SCAN on 200 measured infrared and Raman lines of 41 crystals, half of the frequencies were within 1.6% and nine in ten within 7%, soft ones worst, but no intensity was compared with a measurement."}, "notes": ["By symmetry, the optical modes are 8A1g + 10B1g + 10B2g + 20Eg, seen in Raman spectra alone; 10A2u + 19Eu, seen in infrared spectra alone; and 9A1u + 10A2g + 9B1u + 9B2u, seen in neither.", "Only a few kinds of bond are examined in naming a mode's motion, so it may also stretch others.", "The lines are at their harmonic, transverse frequencies. Stability away from Γ wasn't calculated. Intensities are areas, averaged over directions and for a mole of the formula as it's written. A relative one has the largest as 100, and is null where symmetry forbids the line. Brackets give the direction of the field that is absorbed. Only the main shares of the kinetic energy are given.", "The remaining notes are on the crystal's structure and ground state.", "In our tests on thirteen oxides of pentavalent V, the gap in r²SCAN was from 13% narrower than the measured one to 30% wider, and more often wider."], "structure": {"origin_choice": 2, "cell": {"a": 12.41, "c": 8.459}, "sites": [["Ba", "8a", 0, 0.25, 0.375], ["Mg", "16f", 0.168, 0.418, 0.125], ["V", "16e", 0.0809, 0, 0.25], ["O", "32g", 0.0017, 0.087, 0.654], ["O", "32g", 0.1588, 0.073, 0.3825]], "relaxed_in": "r²SCAN", "starting_structure": "a measured one from the Crystallography Open Database"}, "values": {"infrared_active_lines": 29, "strongest_line_cm-1": 788, "its_intensity_km_per_mol": 2913, "total_intensity_km_per_mol": 9553, "highest_polar_longitudinal_frequency_cm-1": 927, "lines": [{"frequency_cm-1": 43, "symmetry": "A2u (∥ c)", "relative_intensity": 2, "raman_active": false, "kinetic_energy": "Ba 44%, O 27%, V 26%"}, {"frequency_cm-1": 71, "symmetry": "B1g", "relative_intensity": null, "raman_active": true, "kinetic_energy": "Ba 97%"}, {"frequency_cm-1": 78, "symmetry": "Eg", "relative_intensity": null, "raman_active": true, "kinetic_energy": "Ba 84%"}, {"frequency_cm-1": 83, "symmetry": "B2g", "relative_intensity": null, "raman_active": true, "kinetic_energy": "Ba 81%"}, {"frequency_cm-1": 89, "symmetry": "A2g", "relative_intensity": null, "raman_active": false, "kinetic_energy": "O 48%, V 47%", "motion": "shifts VO₄ groups"}, {"frequency_cm-1": 100, "symmetry": "Eu (⊥ c)", "relative_intensity": 0, "raman_active": false, "kinetic_energy": "Ba 93%"}, {"frequency_cm-1": 103, "symmetry": "A1u", "relative_intensity": null, "raman_active": false, "kinetic_energy": "Ba 95%"}, {"frequency_cm-1": 104, "symmetry": "Eg", "relative_intensity": null, "raman_active": true, "kinetic_energy": "Ba 94%"}, {"frequency_cm-1": 112, "symmetry": "Eu (⊥ c)", "relative_intensity": 5, "raman_active": false, "kinetic_energy": "Ba 58%, O 21%"}, {"frequency_cm-1": 141, "symmetry": "Eg", "relative_intensity": null, "raman_active": true, "kinetic_energy": "O 49%, V 48%", "motion": "shifts VO₄ groups"}, {"frequency_cm-1": 144, "symmetry": "B1u", "relative_intensity": null, "raman_active": false, "kinetic_energy": "V 44%, O 41%", "motion": "shifts VO₄ groups"}, {"frequency_cm-1": 145, "symmetry": "A2u (∥ c)", "relative_intensity": 1, "raman_active": false, "kinetic_energy": "O 45%, V 26%, Ba 17%", "motion": "shifts VO₄ groups"}, {"frequency_cm-1": 153, "symmetry": "Eu (⊥ c)", "relative_intensity": 0, "raman_active": false, "kinetic_energy": "O 44%, V 41%", "motion": "shifts VO₄ groups"}, {"frequency_cm-1": 160, "symmetry": "A2g", "relative_intensity": null, "raman_active": false, "kinetic_energy": "O 51%, Mg 29%, V 20%"}, {"frequency_cm-1": 160, "symmetry": "B2g", "relative_intensity": null, "raman_active": true, "kinetic_energy": "O 47%, V 39%", "motion": "shifts VO₄ groups"}, {"frequency_cm-1": 169, "symmetry": "B2u", "relative_intensity": null, "raman_active": false, "kinetic_energy": "O 55%, V 40%", "motion": "shifts VO₄ groups"}, {"frequency_cm-1": 173, "symmetry": "B1g", "relative_intensity": null, "raman_active": true, "kinetic_energy": "V 38%, O 37%, Mg 23%", "motion": "shifts VO₄ groups"}, {"frequency_cm-1": 178, "symmetry": "A2u (∥ c)", "relative_intensity": 0, "raman_active": false, "kinetic_energy": "O 53%, Mg 36%"}, {"frequency_cm-1": 179, "symmetry": "A2g", "relative_intensity": null, "raman_active": false, "kinetic_energy": "O 59%, Mg 40%", "motion": "turns VO₄ groups"}, {"frequency_cm-1": 180, "symmetry": "Eg", "relative_intensity": null, "raman_active": true, "kinetic_energy": "O 59%, V 23%", "motion": "shifts VO₄ groups"}, {"frequency_cm-1": 190, "symmetry": "Eg", "relative_intensity": null, "raman_active": true, "kinetic_energy": "O 53%, Mg 41%"}, {"frequency_cm-1": 191, "symmetry": "A1g", "relative_intensity": null, "raman_active": true, "kinetic_energy": "V 43%, O 40%, Mg 16%", "motion": "shifts VO₄ groups"}, {"frequency_cm-1": 194, "symmetry": "B2g", "relative_intensity": null, "raman_active": true, "kinetic_energy": "O 50%, V 38%", "motion": "shifts VO₄ groups"}, {"frequency_cm-1": 200, "symmetry": "Eg", "relative_intensity": null, "raman_active": true, "kinetic_energy": "O 48%, V 45%", "motion": "shifts VO₄ groups"}, {"frequency_cm-1": 205, "symmetry": "B1u", "relative_intensity": null, "raman_active": false, "kinetic_energy": "O 93%", "motion": "turns VO₄ groups"}, {"frequency_cm-1": 209, "symmetry": "Eu (⊥ c)", "relative_intensity": 10, "raman_active": false, "kinetic_energy": "O 57%, V 33%", "motion": "shifts VO₄ groups"}, {"frequency_cm-1": 209, "symmetry": "B2g", "relative_intensity": null, "raman_active": true, "kinetic_energy": "O 51%, Mg 40%"}, {"frequency_cm-1": 219, "symmetry": "B2u", "relative_intensity": null, "raman_active": false, "kinetic_energy": "O 47%, Mg 27%, V 26%", "motion": "shifts VO₄ groups"}, {"frequency_cm-1": 221, "symmetry": "A2g", "relative_intensity": null, "raman_active": false, "kinetic_energy": "O 59%, V 29%"}, {"frequency_cm-1": 227, "symmetry": "B2u", "relative_intensity": null, "raman_active": false, "kinetic_energy": "V 37%, O 32%, Mg 31%"}, {"frequency_cm-1": 228, "symmetry": "Eu (⊥ c)", "relative_intensity": 0, "raman_active": false, "kinetic_energy": "O 51%, Mg 39%"}, {"frequency_cm-1": 228, "symmetry": "A1u", "relative_intensity": null, "raman_active": false, "kinetic_energy": "O 52%, V 47%", "motion": "shifts VO₄ groups"}, {"frequency_cm-1": 228, "symmetry": "A2u (∥ c)", "relative_intensity": 0, "raman_active": false, "kinetic_energy": "O 73%, Mg 27%", "motion": "turns VO₄ groups"}, {"frequency_cm-1": 228, "symmetry": "Eg", "relative_intensity": null, "raman_active": true, "kinetic_energy": "O 75%", "motion": "turns VO₄ groups"}, {"frequency_cm-1": 234, "symmetry": "B1g", "relative_intensity": null, "raman_active": true, "kinetic_energy": "O 89%", "motion": "turns VO₄ groups"}, {"frequency_cm-1": 236, "symmetry": "Eu (⊥ c)", "relative_intensity": 0, "raman_active": false, "kinetic_energy": "O 89%", "motion": "turns VO₄ groups"}, {"frequency_cm-1": 246, "symmetry": "A1g", "relative_intensity": null, "raman_active": true, "kinetic_energy": "O 93%", "motion": "turns VO₄ groups"}, {"frequency_cm-1": 248, "symmetry": "A2g", "relative_intensity": null, "raman_active": false, "kinetic_energy": "O 66%, Mg 26%"}, {"frequency_cm-1": 248, "symmetry": "A1u", "relative_intensity": null, "raman_active": false, "kinetic_energy": "O 79%", "motion": "turns VO₄ groups"}, {"frequency_cm-1": 258, "symmetry": "Eg", "relative_intensity": null, "raman_active": true, "kinetic_energy": "O 63%, Mg 22%"}, {"frequency_cm-1": 264, "symmetry": "Eu (⊥ c)", "relative_intensity": 0, "raman_active": false, "kinetic_energy": "O 68%, Mg 17%, V 15%"}, {"frequency_cm-1": 270, "symmetry": "A2u (∥ c)", "relative_intensity": 6, "raman_active": false, "kinetic_energy": "O 54%, Mg 39%", "motion": "stretches Mg–O"}, {"frequency_cm-1": 271, "symmetry": "B1g", "relative_intensity": null, "raman_active": true, "kinetic_energy": "Mg 51%, O 26%, V 23%"}, {"frequency_cm-1": 274, "symmetry": "B1u", "relative_intensity": null, "raman_active": false, "kinetic_energy": "Mg 77%, O 20%"}, {"frequency_cm-1": 281, "symmetry": "Eu (⊥ c)", "relative_intensity": 0, "raman_active": false, "kinetic_energy": "O 62%, Mg 36%", "motion": "turns VO₄ groups"}, {"frequency_cm-1": 286, "symmetry": "Eg", "relative_intensity": null, "raman_active": true, "kinetic_energy": "O 49%, Mg 43%"}, {"frequency_cm-1": 293, "symmetry": "B2u", "relative_intensity": null, "raman_active": false, "kinetic_energy": "O 91%", "motion": "turns VO₄ groups"}, {"frequency_cm-1": 298, "symmetry": "Eu (⊥ c)", "relative_intensity": 41, "raman_active": false, "kinetic_energy": "Mg 66%, O 26%", "motion": "stretches Mg–O"}, {"frequency_cm-1": 305, "symmetry": "A1u", "relative_intensity": null, "raman_active": false, "kinetic_energy": "O 59%, Mg 38%", "motion": "bends VO₄ groups"}, {"frequency_cm-1": 319, "symmetry": "B1g", "relative_intensity": null, "raman_active": true, "kinetic_energy": "O 80%, Mg 17%", "motion": "bends VO₄ groups"}, {"frequency_cm-1": 322, "symmetry": "B2g", "relative_intensity": null, "raman_active": true, "kinetic_energy": "O 59%, Mg 38%", "motion": "turns VO₄ groups"}, {"frequency_cm-1": 323, "symmetry": "A1g", "relative_intensity": null, "raman_active": true, "kinetic_energy": "Mg 72%, O 15%", "motion": "stretches Mg–O"}, {"frequency_cm-1": 323, "symmetry": "Eg", "relative_intensity": null, "raman_active": true, "kinetic_energy": "O 52%, Mg 40%", "motion": "stretches Mg–O"}, {"frequency_cm-1": 324, "symmetry": "B2u", "relative_intensity": null, "raman_active": false, "kinetic_energy": "O 70%, Mg 25%", "motion": "stretches Mg–O"}, {"frequency_cm-1": 333, "symmetry": "A2g", "relative_intensity": null, "raman_active": false, "kinetic_energy": "O 48%, Mg 41%", "motion": "stretches Mg–O"}, {"frequency_cm-1": 339, "symmetry": "Eu (⊥ c)", "relative_intensity": 0, "raman_active": false, "kinetic_energy": "O 80%, Mg 19%", "motion": "bends VO₄ groups"}, {"frequency_cm-1": 345, "symmetry": "A2u (∥ c)", "relative_intensity": 0, "raman_active": false, "kinetic_energy": "O 67%, V 18%, Mg 15%", "motion": "bends VO₄ groups"}, {"frequency_cm-1": 345, "symmetry": "B2g", "relative_intensity": null, "raman_active": true, "kinetic_energy": "O 75%, V 17%", "motion": "turns VO₄ groups"}, {"frequency_cm-1": 356, "symmetry": "A1u", "relative_intensity": null, "raman_active": false, "kinetic_energy": "O 71%, Mg 21%", "motion": "bends VO₄ groups"}, {"frequency_cm-1": 357, "symmetry": "B1u", "relative_intensity": null, "raman_active": false, "kinetic_energy": "O 84%, Mg 16%", "motion": "bends VO₄ groups"}, {"frequency_cm-1": 357, "symmetry": "Eg", "relative_intensity": null, "raman_active": true, "kinetic_energy": "O 78%, Mg 18%", "motion": "stretches Mg–O"}, {"frequency_cm-1": 358, "symmetry": "A1g", "relative_intensity": null, "raman_active": true, "kinetic_energy": "O 100%", "motion": "bends VO₄ groups"}, {"frequency_cm-1": 365, "symmetry": "Eg", "relative_intensity": null, "raman_active": true, "kinetic_energy": "O 66%, Mg 32%", "motion": "bends VO₄ groups"}, {"frequency_cm-1": 365, "symmetry": "Eu (⊥ c)", "relative_intensity": 9, "raman_active": false, "kinetic_energy": "O 58%, Mg 37%", "motion": "stretches Mg–O"}, {"frequency_cm-1": 375, "symmetry": "A2u (∥ c)", "relative_intensity": 10, "raman_active": false, "kinetic_energy": "O 71%, Mg 20%", "motion": "bends VO₄ groups"}, {"frequency_cm-1": 377, "symmetry": "Eu (⊥ c)", "relative_intensity": 0, "raman_active": false, "kinetic_energy": "O 87%", "motion": "bends VO₄ groups"}, {"frequency_cm-1": 380, "symmetry": "B1g", "relative_intensity": null, "raman_active": true, "kinetic_energy": "O 89%", "motion": "bends VO₄ groups"}, {"frequency_cm-1": 383, "symmetry": "A2g", "relative_intensity": null, "raman_active": false, "kinetic_energy": "O 82%, Mg 18%", "motion": "bends VO₄ groups"}, {"frequency_cm-1": 392, "symmetry": "B1u", "relative_intensity": null, "raman_active": false, "kinetic_energy": "O 79%, Mg 20%", "motion": "bends VO₄ groups"}, {"frequency_cm-1": 392, "symmetry": "B2u", "relative_intensity": null, "raman_active": false, "kinetic_energy": "O 86%", "motion": "bends VO₄ groups"}, {"frequency_cm-1": 393, "symmetry": "B1g", "relative_intensity": null, "raman_active": true, "kinetic_energy": "Mg 63%, O 37%", "motion": "stretches Mg–O"}, {"frequency_cm-1": 405, "symmetry": "Eg", "relative_intensity": null, "raman_active": true, "kinetic_energy": "O 94%", "motion": "bends VO₄ groups"}, {"frequency_cm-1": 406, "symmetry": "A1g", "relative_intensity": null, "raman_active": true, "kinetic_energy": "O 98%", "motion": "bends VO₄ groups"}, {"frequency_cm-1": 409, "symmetry": "Eu (⊥ c)", "relative_intensity": 13, "raman_active": false, "kinetic_energy": "O 77%", "motion": "bends VO₄ groups"}, {"frequency_cm-1": 410, "symmetry": "A2u (∥ c)", "relative_intensity": 14, "raman_active": false, "kinetic_energy": "O 50%, Mg 36%", "motion": "stretches Mg–O"}, {"frequency_cm-1": 415, "symmetry": "B2g", "relative_intensity": null, "raman_active": true, "kinetic_energy": "O 91%", "motion": "bends VO₄ groups"}, {"frequency_cm-1": 420, "symmetry": "B1u", "relative_intensity": null, "raman_active": false, "kinetic_energy": "O 75%", "motion": "bends VO₄ groups"}, {"frequency_cm-1": 423, "symmetry": "Eg", "relative_intensity": null, "raman_active": true, "kinetic_energy": "O 51%, Mg 40%", "motion": "stretches Mg–O"}, {"frequency_cm-1": 425, "symmetry": "Eu (⊥ c)", "relative_intensity": 0, "raman_active": false, "kinetic_energy": "O 71%, Mg 26%", "motion": "bends VO₄ groups"}, {"frequency_cm-1": 427, "symmetry": "A1u", "relative_intensity": null, "raman_active": false, "kinetic_energy": "O 95%", "motion": "bends VO₄ groups"}, {"frequency_cm-1": 430, "symmetry": "A2g", "relative_intensity": null, "raman_active": false, "kinetic_energy": "O 60%, Mg 28%", "motion": "bends VO₄ groups"}, {"frequency_cm-1": 431, "symmetry": "B2g", "relative_intensity": null, "raman_active": true, "kinetic_energy": "O 85%", "motion": "bends VO₄ groups"}, {"frequency_cm-1": 435, "symmetry": "Eg", "relative_intensity": null, "raman_active": true, "kinetic_energy": "O 81%, V 16%", "motion": "bends VO₄ groups"}, {"frequency_cm-1": 443, "symmetry": "A1g", "relative_intensity": null, "raman_active": true, "kinetic_energy": "O 87%", "motion": "bends VO₄ groups"}, {"frequency_cm-1": 448, "symmetry": "Eg", "relative_intensity": null, "raman_active": true, "kinetic_energy": "O 72%, Mg 25%", "motion": "bends VO₄ groups"}, {"frequency_cm-1": 453, "symmetry": "B1g", "relative_intensity": null, "raman_active": true, "kinetic_energy": "O 73%, Mg 25%", "motion": "bends VO₄ groups"}, {"frequency_cm-1": 454, "symmetry": "A1u", "relative_intensity": null, "raman_active": false, "kinetic_energy": "O 72%, Mg 26%", "motion": "bends VO₄ groups"}, {"frequency_cm-1": 458, "symmetry": "B2u", "relative_intensity": null, "raman_active": false, "kinetic_energy": "O 86%", "motion": "bends VO₄ groups"}, {"frequency_cm-1": 459, "symmetry": "B1u", "relative_intensity": null, "raman_active": false, "kinetic_energy": "Mg 58%, O 41%", "motion": "stretches Mg–O"}, {"frequency_cm-1": 460, "symmetry": "Eu (⊥ c)", "relative_intensity": 0, "raman_active": false, "kinetic_energy": "O 75%", "motion": "bends VO₄ groups"}, {"frequency_cm-1": 760, "symmetry": "B2g", "relative_intensity": null, "raman_active": true, "kinetic_energy": "O 63%, V 37%", "motion": "stretches V–O antisymmetrically"}, {"frequency_cm-1": 770, "symmetry": "Eg", "relative_intensity": null, "raman_active": true, "kinetic_energy": "O 68%, V 32%", "motion": "stretches V–O antisymmetrically"}, {"frequency_cm-1": 772, "symmetry": "B2u", "relative_intensity": null, "raman_active": false, "kinetic_energy": "O 63%, V 36%", "motion": "stretches V–O antisymmetrically"}, {"frequency_cm-1": 775, "symmetry": "B1u", "relative_intensity": null, "raman_active": false, "kinetic_energy": "O 71%, V 29%", "motion": "stretches V–O antisymmetrically"}, {"frequency_cm-1": 778, "symmetry": "A2u (∥ c)", "relative_intensity": 54, "raman_active": false, "kinetic_energy": "O 64%, V 36%", "motion": "stretches V–O antisymmetrically"}, {"frequency_cm-1": 788, "symmetry": "Eu (⊥ c)", "relative_intensity": 100, "raman_active": false, "kinetic_energy": "O 72%, V 28%", "motion": "stretches V–O antisymmetrically"}, {"frequency_cm-1": 790, "symmetry": "A2g", "relative_intensity": null, "raman_active": false, "kinetic_energy": "O 63%, V 37%", "motion": "stretches V–O antisymmetrically"}, {"frequency_cm-1": 795, "symmetry": "A2u (∥ c)", "relative_intensity": 16, "raman_active": false, "kinetic_energy": "O 65%, V 35%", "motion": "stretches V–O antisymmetrically"}, {"frequency_cm-1": 807, "symmetry": "A2g", "relative_intensity": null, "raman_active": false, "kinetic_energy": "O 64%, V 35%", "motion": "stretches V–O antisymmetrically"}, {"frequency_cm-1": 814, "symmetry": "Eu (⊥ c)", "relative_intensity": 12, "raman_active": false, "kinetic_energy": "O 70%, V 30%", "motion": "stretches V–O antisymmetrically"}, {"frequency_cm-1": 819, "symmetry": "A1g", "relative_intensity": null, "raman_active": true, "kinetic_energy": "O 77%, V 23%", "motion": "stretches V–O"}, {"frequency_cm-1": 825, "symmetry": "Eg", "relative_intensity": null, "raman_active": true, "kinetic_energy": "O 65%, V 34%", "motion": "stretches V–O antisymmetrically"}, {"frequency_cm-1": 828, "symmetry": "B1g", "relative_intensity": null, "raman_active": true, "kinetic_energy": "O 71%, V 29%", "motion": "stretches V–O antisymmetrically"}, {"frequency_cm-1": 847, "symmetry": "Eg", "relative_intensity": null, "raman_active": true, "kinetic_energy": "O 87%", "motion": "stretches V–O"}, {"frequency_cm-1": 851, "symmetry": "Eu (⊥ c)", "relative_intensity": 30, "raman_active": false, "kinetic_energy": "O 78%, V 20%", "motion": "stretches V–O"}, {"frequency_cm-1": 853, "symmetry": "A1u", "relative_intensity": null, "raman_active": false, "kinetic_energy": "O 97%", "motion": "stretches V–O"}, {"frequency_cm-1": 854, "symmetry": "B1g", "relative_intensity": null, "raman_active": true, "kinetic_energy": "O 96%", "motion": "stretches V–O symmetrically"}, {"frequency_cm-1": 861, "symmetry": "B1u", "relative_intensity": null, "raman_active": false, "kinetic_energy": "O 95%", "motion": "stretches V–O symmetrically"}, {"frequency_cm-1": 884, "symmetry": "A1g", "relative_intensity": null, "raman_active": true, "kinetic_energy": "O 90%", "motion": "stretches V–O"}, {"frequency_cm-1": 885, "symmetry": "B2g", "relative_intensity": null, "raman_active": true, "kinetic_energy": "O 69%, V 31%", "motion": "stretches V–O antisymmetrically"}, {"frequency_cm-1": 887, "symmetry": "Eu (⊥ c)", "relative_intensity": 0, "raman_active": false, "kinetic_energy": "O 81%, V 18%", "motion": "stretches V–O"}, {"frequency_cm-1": 893, "symmetry": "Eg", "relative_intensity": null, "raman_active": true, "kinetic_energy": "O 78%, V 21%", "motion": "stretches V–O"}, {"frequency_cm-1": 913, "symmetry": "B2u", "relative_intensity": null, "raman_active": false, "kinetic_energy": "O 69%, V 30%", "motion": "stretches V–O antisymmetrically"}, {"frequency_cm-1": 937, "symmetry": "A1u", "relative_intensity": null, "raman_active": false, "kinetic_energy": "O 73%, V 27%", "motion": "stretches V–O antisymmetrically"}]}, "ground_state": {"method": "r²SCAN", "program": "dft", "energy_above_hull_meV_per_atom": 0, "magnetic_order": "none"}, "notes_on_the_results": {"notes": ["The Born charges, as means over directions and each element's atoms, are 2.86 for Ba, 2.52 for Mg, 3.44 for V and −1.85 for O. A line's dipole needn't follow from the mean Born charges, since their principal values run from −3.25 to −1.05 for O."]}, "run_times": {"this_property": ["r²SCAN DFPT Γ-point phonons, permittivity and Born charges with their ground state (52 atoms, 3×3×3 k-mesh, further k-points of its own for the field's response): 3.6 min on 16 vCPUs (AMD EPYC)."]}}